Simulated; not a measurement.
{"formula": "Mn2O(BO3)", "space_group": "P2_1/c", "property": "band gap", "method": {"name": "HSE06, without phonons or spin–orbit coupling", "program": "dft", "known_error": "In our tests on 44 magnetic insulators of 3d metals, HSE06 missed the measured gap, mostly an edge of absorption, by 0.7 eV on average, and was usually too wide."}, "notes": ["HSE06's band edges were sought on its k-mesh, at points where the ground state's bands lie at or near their edges, and where its own levels pointed to a narrower gap. So a place that symmetry doesn't fix is usually taken from those bands, and is only rough.", "Excitations within a partly filled d shell can absorb light far below this gap.", "Coordinates of k are in the reciprocal axes of the conventional cell.", "The remaining notes are on the crystal's structure and ground state.", "r²SCAN+U can choose the wrong magnetic order, or give one to a crystal that really has none."], "structure": {"cell": {"a": 3.262, "b": 9.521, "c": 9.802, "beta": 108.49}, "sites": [["Mn", "4e", 0.104, 0.0976, 0.3256], ["Mn", "4e", 0.2796, 0.6161, 0.56], ["B", "4e", 0.4397, 0.1714, 0.6355], ["O", "4e", 0.1052, 0.5115, 0.3869], ["O", "4e", 0.3665, 0.2459, 0.5083], ["O", "4e", 0.3548, 0.0322, 0.6288], ["O", "4e", 0.4081, 0.739, 0.7324]], "relaxed_in": "r²SCAN+U (U = 1.7 eV on Mn)", "starting_structure": "a calculated one from the Materials Project"}, "values": {"band_gap_eV": 2.51, "gap_type": "direct", "valence_top_at": "near k = (0, 0.5, 0.17)", "conduction_bottom_at": "near k = (0, 0.5, 0.17)", "least_direct_gap_eV": 2.51, "sizes_of_the_largest_moments_within_atomic_spheres_μB": {"Mn": 4.18}}, "ground_state": {"method": "r²SCAN+U", "program": "dft", "energy_above_hull_meV_per_atom": 0, "band_gap_eV": 1.33, "magnetic_order": "antiferromagnetic"}, "notes_on_the_results": {"notes": ["The valence bands are as high at the zone-boundary point k = (0, 0.5, 0), to within 0.01 eV.", "The conduction bands are as low at the zone-boundary point k = (0, 0.5, 0), to within 0.01 eV."]}, "run_times": {"this_property": ["HSE06 single point with band energies (28 atoms, 45 k-points, bands at 4 k-points, spin-polarised): 11 min on 16 vCPUs (AMD EPYC)."]}}